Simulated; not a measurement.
{"film": "amorphous In–Ga–Zn oxide (In:Ga:Zn = 4:1:1)", "defect": "one Cl in place of an O", "series": "Cl atoms in place of O in amorphous In–Ga–Zn oxide (In:Ga:Zn = 4:1:1), from site to site", "method": "Plane-wave PAW DFT in our DFT code, at the one k-point (¼, ¼, ¼) and at the film's own fixed lattice. r²SCAN found the structures, with the middle of a smooth cutoff at 330 eV in the searches and then at 540 eV. HSE06, DD-PBE0 and HISS are single points at those structures, at 510 eV. DD-PBE0 has 1/ε∞ = 0.257 of exact exchange, by the film's calculated ε∞, and HISS is a double range-separated hybrid. An even number of electrons was relaxed without spin, and then tested for a lower magnetic state in r²SCAN, but not in the hybrids. \"HSE06, relaxed\" is no single point, but has each structure converged again in HSE06. At each charge DFT relaxed starting structures about the site. Where a first round of those gave a form of the wanted sort, with an even number of electrons, a learned potential proposed more. The lowest form of that sort was taken, which needn't be the lowest in the cell. Where hops were searched, it then settled, step by step, into any lower minimum that it reaches with its charge kept, either over less than 0.2 eV or, if that minimum is no hop away, by a way no higher than its lowest hop. The film wasn't annealed about it. At +1 it's the ion Cl⁻ at the chosen O's site, or within 2.5 Å of it. At −1, r²SCAN searched for a form that traps two further electrons on metals, of which one lies within 4.2 Å of that site or of the ion. Where there is none, or the level (+1/−1) lies over the conduction edge, it's a shallow donor as far as this search shows, and any such trap is at most metastable. Its starts had the ion at or beside its site, so that form and level are for an ion that has had no time to diffuse away. Parting into a neutral vacancy and a distant ion is often lower, and is estimated apart, where both were calculated. That adds the vacancy's formation energy to that of the added ion that is its cell's lowest in r²SCAN, with no interaction or barrier. Charge 0 wasn't searched, since all three traps of one electron that we tested gave it to the band in a larger cell. A formation energy has the Fermi level at the same method's conduction edge, counts Cl from ½Cl₂ and O from ½O₂ at rest, and has Kumagai and Oba's correction for a charge's images. A level (q/q′) is the Fermi level at which those charges' lowest forms tie. Unless they say otherwise, levels are counted from the same method's conduction edge in the perfect cell, with its atoms at rest, so a positive one is in the band. The valence edge is that cell's highest filled level, and a level under it means that the holes would rather be in the band. Two charges' forms may lie at different places, and what is calculated from both then includes the energy of that move. The edges are from a 2×2×2 mesh through Γ. Electrons that spread over more than a quarter of the atoms are the band's, and give no value. Atoms' charges and spins, lengths and harmonic wavenumbers are r²SCAN's, the last with all but the defect's own atoms held. A free energy adds the ideal gases, those atoms' modes and an O₂'s spin states, less the chosen O's three modes for each O of the film that those atoms include or replace, and no other change in the film's vibrations or edges. To see whether the glass itself had relaxed, each of r²SCAN's forms was undone and relaxed, which can miss a gain. A form one hop away wasn't, and may include one. It's the end of a hop that was recorded, and others may end lower. In, Ga and Zn count as bonded to O, F or N within 2.65, 2.35 and 2.5 Å, and to Cl within 0.35 more. Two anions are bonded within 2.1 Å, or 2.3 with Cl. A metal's count of O leaves out an added O₂. Its bond to O is broken or made if it passes that length by 0.15 Å on both sides. Coordinates are in Å from the middle of the defect's anions, or from the O that has most of a lone hole, as are a form's distances to the chosen site and to other forms. The film's change leaves out any atom that is added or taken out, with its bonds.", "film's_making": "The film is modelled by 7 cubic, periodic and stoichiometric cells of 174 atoms, with no surface and no hydrogen of their own. A learned potential cooled each from a melt, at 10 K/ps from 1,900 to 700 K, at no pressure. 1 more of this film's cells was dropped for beginning to crystallise. r²SCAN relaxed the cells to zero pressure, though a cube keeps a shear stress of about 1 GPa, and aged them: it put a vacancy (neutral, and +2) or a proton at each O, or a hydride beside each metal atom, relaxed, undid that and relaxed again, and kept any form that was over 0.04 eV lower with no O–O or metal–metal bond. A wider search can still find lower ones. A sputtered or ALD film isn't made so, and its structure may differ.", "known_errors": "At 30 sites of ten such defects in three compositions, r²SCAN's search was repeated with up to twice the starts and other random shakes. Of their 55 forms, 51 kept their energy within 0.05 eV. The other four differed by 0.3 to 0.5 eV (20 to 35% of r²SCAN's mean gap), two each way, so a search can miss a lower form. The two that fell were among the five traps beside F or Cl, so the level (+1/−1) may well be too high, there by 0.15 eV. In cells four times as large, relaxed again in r²SCAN at the lower cutoff and with no new search, 55 formation energies moved by 0.13 eV, and 39 levels by 0.12 (root mean squares; both about 9% of that gap). Those of charged added O, of two holes and of two trapped electrons moved by up to 0.5. At the same structures, 16 r²SCAN levels differed in VASP by 0.04 eV, and 47 formation energies by 0.08 (root mean squares; 3 and 6% of that gap). At 15 sites this defect's formation energy at +1 was higher there, by 0.13 eV (9%) on average, for a reason that we haven't traced. From each method's conduction edge, 27 two-electron levels of added O, and of N, F or Cl in an O's place, lay on average 0.60 eV higher in r²SCAN than in the RPA with G₀W₀'s edge, and 0.42 higher in HSE06 (20 and 14% of G₀W₀'s gap). DD-PBE0's and HISS's differed from the RPA's by 2 and 4% of it (root mean squares).", "lab_check": "No energy or level of this defect in an amorphous film was compared with a measurement, so those and their trends with composition are unchecked. In crystals, the enthalpies of making ZnCl₂, GaCl₃ and InCl₃ from their metals' oxides and Cl₂, with O₂ given off, were compared with measured ones, at 298 K and with r²SCAN's harmonic modes. HSE06's were 0.06 eV off for each Cl (a root mean square; 25% of these small enthalpies), within our bar of 0.2 eV, r²SCAN's 28%, DD-PBE0's 24% and HISS's 9%. HSE06's changes between metals were off by 12% of the measured changes, within our bar of 50%. None has dispersion, which would lower these open crystals, so errors may cancel there. HSE06's gap of amorphous InGaZnO₄ is 21% under measured ones, and DD-PBE0's and HISS's are 8 to 9% over.", "cell": {"atoms": "In48 Ga12 Zn12 O102", "side_Å": 13.18, "film's_density_g/cm³": 6.37}, "site": "cell 3, site 166 (In2GaZn), an O that was chosen at random, apart from its cell's others", "that_O_in_the_perfect_film": {"its_metals_(and_how_many_O_each_has)": "Ga at 2.00 Å (5 O), Zn at 2.07 Å (5 O), In at 2.27 Å (6 O), In at 2.30 Å (6 O)", "Bader_charge_e": -1.33, "electron's_potential_energy_over_the_mean_at_O_eV": 0.46, "atoms_within_3.5_Å_of_it_xyz": "O 0.00 0.00 0.00; Ga -0.37 1.47 -1.30; Zn -1.89 0.01 0.84; In -0.49 -1.58 -1.56; In 1.94 0.92 0.80; O 1.22 2.25 -0.62; In 0.19 -1.85 1.89; O -2.05 1.77 -0.39; O -0.92 -0.05 2.59; O -2.43 -1.06 -0.90; O -0.24 -2.86 0.04; O -0.64 0.23 -2.79; O 1.96 -0.72 2.19; O 3.00 -0.65 -0.29; O 1.40 -1.53 -2.47"}, "cell's_gap_eV": {"r²SCAN": 1.34, "HSE06": 2.36, "DD-PBE0": 3.12, "HISS": 3.26, "HSE06, relaxed": 2.43}, "calculated_static_permittivity_in_the_correction": 14.0, "charges": [{"charge": "+1", "starting_structures": "25", "it_is": "a chloride ion", "its_anions": [{"atom": "Cl", "its_metals_(and_how_many_O_each_has)": "Zn at 2.68 Å (4 O), In at 2.71 Å (5 O), In at 2.73 Å (5 O)", "Bader_charge_e": -0.7}], "from_the_chosen_site_Å": 1.54, "film's_change": {"furthest_move": "O by 1.90 Å", "move_over_0.5_Å": "6 O and 1 Zn", "bonds_broken": "3 In–O and 4 Zn–O", "bonds_made": "4 Zn–O"}, "atoms_within_3.5_Å_xyz": "Cl 0.00 0.00 0.00; Zn -2.07 -1.57 0.67; In 0.27 2.09 1.69; In 1.14 -2.31 0.91; O -1.31 1.79 -2.04; In 2.97 0.66 -0.27; O 0.88 -1.26 2.66; Ga 0.38 1.45 -2.72; O -3.09 -0.15 -0.21; O 2.03 1.52 -1.87; O 0.62 -2.89 -1.19; O 2.33 1.66 1.45; O 2.96 -1.07 0.94; O -1.65 -1.47 -2.44; O -1.92 2.35 1.42; O -0.90 -3.09 0.98; Ga -0.64 -0.53 3.34; O -2.30 -0.72 2.53", "its_own_atoms'_wavenumbers_cm⁻¹": [213, 192, 150], "formation_energy_eV": {"r²SCAN": 0.75, "HSE06": 0.96, "DD-PBE0": 1.27, "HISS": 1.24, "HSE06, relaxed": 0.99}, "of_which_the_images'_correction_in_r²SCAN_eV": 0.1, "to_add_for_a_free_energy_eV": {"against": "1 bar of Cl₂ and 0.2 bar of O₂"}}, {"charge": "−1", "starting_structures": "36, of which 36 shared their charge with a band, or had no bond to hold it", "no_form": "r²SCAN found none here, and the hybrids weren't tried."}], "levels_from_the_conduction_edge_eV": "None was found: in r²SCAN no form kept further electrons at the defect, so there it's probably a shallow donor.", "formation_energy_of_this_site's_bare_vacancy,_before_any_settling_elsewhere,_by_charge_eV": {"+2": {"r²SCAN": 1.88, "HSE06": 2.08, "DD-PBE0": 2.76, "HISS": 3.17, "HSE06, relaxed": 2.15}}, "energy_of_filling_it_from_½Cl₂,_with_electrons_at_the_conduction_edge_eV": {"from charge +2 to +1": {"r²SCAN": -1.13, "HSE06": -1.11, "DD-PBE0": -1.49, "HISS": -1.93, "HSE06, relaxed": -1.16}}, "repeats": [{"method": "r²SCAN in VASP 6.6.1, with its usual PAW potentials (In_d, Ga_d, Zn, O and Cl), at 600 eV and at the same k-point and structures. Where a filled level lies within 0.5 eV of the conduction edge, the lower of a singlet and a triplet is taken. A charged cell's PBEsol start warns of BRMIX, as it begins from neutral atoms. The gases, the alignment, the gap and the edge are VASP's own, the last two from a run at Γ alone.", "cell's_gap_eV": 1.31, "formation_energy_by_charge_eV": {"+1": 0.94}}], "notes": ["At charge +1, this is the form into which it settled while its hops were searched, 0.15 eV under the first search's lowest in r²SCAN. "], "note_on_the_runs": "A run of rough relaxations has up to four, with the time of all and the steps of the longest.", "run_times": ["rough r²SCAN relaxations of a search, in our DFT code, 31 runs (174 atoms): 119 to 1,446 s each on 4 vCPUs (AMD EPYC, Intel Xeon).", "relaxations with a learned potential, and not DFT (174 atoms): 8 s on one shared H100.", "r²SCAN relaxation and single point, in our DFT code, 4 runs (174 atoms): 186 to 330 s each on 8 vCPUs (AMD EPYC, Intel Xeon).", "single points in HSE06, DD-PBE0, HISS, with the search for lower states, in our DFT code, 2 runs (174 atoms): 43 to 52 s each on one H100.", "HSE06 relaxation and single point, in our DFT code, 2 runs (174 atoms): 27 to 29 s each on one H100.", "r²SCAN force constants by finite differences, in our DFT code, 3 runs (174 atoms): 202 to 617 s each on 8 vCPUs (AMD EPYC, Intel Xeon).", "the molecule Cl₂ in each method, with its modes, in our DFT code (2 atoms): 248 s on 8 vCPUs (Intel Xeon).", "the molecule O₂ in each method, in our DFT code (2 atoms): 58 s on one H200.", "rough r²SCAN relaxations of a search, in our DFT code (174 atoms): 46 s on 8 vCPUs (AMD EPYC).", "single points in HSE06, DD-PBE0, HISS, with the search for lower states, in our DFT code (174 atoms): 44 s on one H200.", "HSE06 relaxation and single point, in our DFT code (174 atoms): 23 s on one H200.", "single points in r²SCAN, HSE06, DD-PBE0, HISS, with the search for lower states, in our DFT code (174 atoms): 149 s on one H200.", "single points in HSE06, with the search for lower states, in our DFT code (174 atoms): 43 s on one H200."]}